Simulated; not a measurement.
{"formula": "CsLiCN2", "space_group": "P2/c", "property": "point defect", "of": {"defect": "Sr on Cs's site"}, "method": {"name": "HSE06 supercell at one k-point, with the atoms held where r²SCAN left them after a search in PBEsol, and corrected for its size", "program": "VASP 6.6.1, with our DFT code for the band gap and the permittivities, and pydefect 0.10.1 for the correction"}, "notes": ["Charges from +1 to −1 were calculated, in a supercell of 60 atoms whose images lie 10.2 Å apart. There, at one mean-value k-point, away from Γ, VASP relaxed twelve defect structures with PBEsol, and then, with r²SCAN, the best at each charge that the defect held. A relaxation stops, often at its first step in the second functional, once it is predicted to gain under 4 meV more in the first or 8 meV in the second, and that gain is counted. One that runs out of steps may have up to 50 meV left. The size correction (after Kumagai and Oba) uses a static permittivity of 9 to 49 by axis.", "Only the nearest neighbours are listed, so longer bonds may be left out.", "The remaining notes are on the crystal's structure and ground state.", "The gap in r²SCAN is typically 20 to 30% too narrow, by our tests."], "caution": "Some of these results are doubtful; see the notes after them.", "values": {"host_band_gap_eV": 4.01, "stable_charges": [1, 0, -1], "transition_levels": [{"charges": "+1/0", "above_valence_band_eV": 3.18, "below_conduction_band_eV": 0.84}, {"charges": "0/-1", "above_valence_band_eV": 3.54, "below_conduction_band_eV": 0.48}]}, "structure": {"cell": {"a": 6.224, "b": 4.709, "c": 5.969, "beta": 112.86}, "sites": [["Cs", "2e", 0, 0.2414, 0.25], ["Li", "2f", 0.5, 0.9938, 0.25], ["C", "2b", 0.5, 0.5, 0], ["N", "4g", 0.377, 0.2849, 0.9515]], "relaxed_in": "r²SCAN", "starting_structure": "a calculated one from the Alexandria database"}, "ground_state": {"method": "r²SCAN", "program": "our DFT code", "energy_above_hull_meV_per_atom": 51, "magnetic_order": "none"}, "notes_on_the_results": {"notes": ["VASP then ran HSE06 on three of the defect's structures and on the perfect cell, with the atoms held. Those are the states that were stable in r²SCAN or might become so, and the hybrid hasn't tested any other charge. The valence-band top is the perfect cell's highest level, moved by r²SCAN's step from its k-point to the true top, and the gap of 4.0 eV is HSE06's by our DFT code.", "As the Fermi level rises through the gap, the defect's charge goes from +1 to 0, then −1. (+1/0) lies 3.18 eV above the valence-band top and 0.84 eV below the conduction-band bottom. (0/−1) lies 3.54 eV above the valence-band top and 0.48 eV below the conduction-band bottom.", "Counting from the valence-band top, the study from r²SCAN's energies, in the same gap, has (+1/0) at 3.16 eV; (0/−1) at 3.62 eV.", "At a charge of +1, it has 6 N at 2.64 to 3.48 Å, 2 C at 2.86 to 3.11 Å, 2 Li at 3.05 to 3.45 Å and 1 Cs at 3.69 Å, where Cs had 8 N at 3.12 to 3.59 Å, 2 C at 3.13 Å, 4 Li at 3.32 to 3.55 Å and 2 Cs at 3.75 Å (of which 1 Cs is now 4.31 Å away, 2 Li are now 3.59 to 4.43 Å away and 3 N are now 3.91 to 4.22 Å away), and lies 1.0 Å off the site, and 3 N atoms have moved 0.7 to 0.8 Å towards the defect's site. At a charge of 0, with one unpaired electron and 42% of the atoms' spin on one Sr, it has 6 N at 2.61 to 3.79 Å, 2 C at 2.92 to 3.04 Å, 2 Li at 3.40 to 3.45 Å and 1 Cs at 3.90 Å, where Cs had 8 N at 3.12 to 3.59 Å, 2 C at 3.13 Å, 4 Li at 3.32 to 3.55 Å and 2 Cs at 3.75 Å (of which 1 Cs is now 4.85 Å away, 2 Li are now 3.94 to 4.31 Å away and 3 N are now 4.12 to 4.40 Å away), and lies 1.1 Å off the site, and 2 Cs atoms have moved 0.7 Å off their sites. At a charge of −1, it has 5 N at 2.61 to 3.72 Å, 2 C at 2.99 to 3.07 Å and 2 Li at 3.38 to 3.50 Å, where Cs had 8 N at 3.12 to 3.59 Å, 2 C at 3.13 Å, 4 Li at 3.32 to 3.55 Å and 2 Cs at 3.75 Å (of which 2 Cs are now 3.96 to 5.00 Å away, 2 Li are now 3.95 to 4.28 Å away and 4 N are now 3.82 to 4.57 Å away), and lies 1.2 Å off the site, and 2 Cs atoms have moved 0.8 to 0.9 Å off their sites.", "At a charge of +1, 0 and −1 at least one starting structure didn't settle, or rearranged the whole cell, and is left out.", "HSE06 often makes so wide a gap too narrow, by a few tenths of an eV or, in the widest, by over 2 eV, so levels may lie further from one edge or both than is given, and one just inside the true gap may be missed."], "on_the_method": {"known_error": "Twenty donors' levels were 0.13 eV from measured ones on average, but the eight deeper than 0.1 eV were 0.3 off and the worst 1.2."}}, "run_times": {"this_property": ["Our DFT code, r²SCAN single point (10 atoms, 60 k-points): 9 s on 4 vCPUs (Intel Xeon).", "Our DFT code, HSE06 single point with band energies (10 atoms, 36 k-points, bands at 5 k-points): 46 s on 16 vCPUs (Intel Xeon).", "Our DFT code, r²SCAN single point with band energies (10 atoms, 126 k-points, bands at 4 k-points): 10 s on 4 vCPUs (Intel Xeon).", "Our DFT code, r²SCAN DFPT Γ-point phonons, permittivity and Born charges with their ground state (10 atoms, 60 k-points, further k-points of its own for the field's response): 19 s on 16 vCPUs (Intel Xeon).", "pydefect, finite-size charge corrections, 12 runs: 2 to 3 s each on 4 vCPUs (AMD EPYC), summing to 33 s.", "Its runs, timed or not, include those on the perfect crystal, and the semilocal search for the defect's structures."]}}